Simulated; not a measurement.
{"formula": "Ba2AcMoO6", "space_group": "P2_1/c", "property": "relaxed structure and formation energy", "method": {"name": "r²SCAN+U (U = 2.7 eV on Mo)", "program": "dft", "known_error": "On oxides and halides with a U in our tests, it missed measured formation enthalpies by 0.03 eV per atom and volumes by 1% on average."}, "notes": ["DFT took every step of the relaxation. No distortion of lower symmetry was looked for, except any that an order of spins or orbitals brings, so the crystal may be unstable against one.", "The values with spin–orbit coupling rest on a further run, with no atom moved and the spins started along c. All the others leave it out.", "The hull is built from a list of measured and predicted phases of these elements, in the same method. Most of those were relaxed by a learned potential and then loosely by DFT, which in a few left the potential's cell as it was.", "The energies of the metals with a U, and of O₂, F₂ and Cl₂, each have a shift that is fitted to measured formation enthalpies.", "A label such as O1 counts that element's sites, in the structure's order.", "Through its 9 O, Ba shares faces with 1 Ac and 1 Mo, edges with 6 Ba, 3 Ac and 3 Mo, and corners with 6 Ba. Through its 6 O, Ac shares faces with 2 Ba, edges with 6 Ba, and corners with 6 Mo. Through its 6 O, Mo shares faces with 2 Ba, edges with 6 Ba, and corners with 6 Ac.", "The formation energy is relative to bcc Ba, fcc Ac, Mo's fitted energy and O₂'s fitted energy.", "Actinium has no stable isotope, so this crystal is radioactive.", "The gap in r²SCAN+U may be too narrow, but a U on Mo or W can also open a gap in a crystal that is really a metal.", "r²SCAN+U can choose the wrong magnetic order, or give one to a crystal that really has none.", "A U can give moments to a compound with one d electron that really has none, as it does the metal SrVO₃, and VO₂, whose ions really pair."], "caution": "Some of these results are doubtful; see the notes after them.", "values": {"formation_energy_eV_per_atom": -2.937, "energy_above_hull_meV_per_atom": 51, "band_gap_eV": 0.94, "gap_is_direct": false, "least_direct_gap_eV": 1.05, "density_g_per_cm3": 6.95, "volume_Å3_per_atom": 16.58, "magnetic_order": "ferromagnetic", "kind_of_order_is_decided_in_this_method": false, "net_moment_μB_per_formula_unit": 1.0, "formation_energy_with_spin_orbit_eV_per_atom": -2.937, "band_gap_with_spin_orbit_eV": 0.94, "dimensions_of_bonding": 3, "is_polar": false, "nearest_neighbours_Å": {"Mo–O": 1.93, "Ac–O": 2.43, "Ba–O": 2.69}, "neighbours": {"Ba": "9 O at 2.69 to 3.35 Å [2 more O at 3.53 to 3.57 Å]", "Ac": "6 O (2 at 2.43, 2 at 2.45 and 2 at 2.50 Å) [AcO₆ octahedron, angles 87 to 93°]", "Mo": "6 O (2 at 1.93, 2 at 2.02 and 2 at 2.03 Å) [MoO₆ octahedron]", "O1": "1 Mo at 2.03 Å, 1 Ac at 2.45 Å and 3 Ba (1 at 2.69, 1 at 2.86 and 1 at 3.35 Å)", "O2": "1 Mo at 1.93 Å, 1 Ac at 2.50 Å and 3 Ba (1 at 2.76, 1 at 2.98 and 1 at 3.16 Å)", "O3": "1 Mo at 2.02 Å, 1 Ac at 2.43 Å and 3 Ba (1 at 2.69, 1 at 3.03 and 1 at 3.05 Å)"}, "shortest_distances_of_other_pairs_Å": {"Ba–Mo": 3.62, "Ba–Ac": 3.66}, "lowest_mixture_of_other_formulas": [{"formula": "Ba2MoO5", "space_group": "Pna2_1", "share_of_atoms": 0.4, "formation_energy_eV_per_atom": -2.771, "structure_is_by_analogy": true}, {"formula": "Ba2MoO4", "space_group": "Immm", "share_of_atoms": 0.35, "formation_energy_eV_per_atom": -2.735, "structure_is_from": "Alexandria"}, {"formula": "Ac2O3", "space_group": "P-3m1", "share_of_atoms": 0.25, "formation_energy_eV_per_atom": -3.688, "structure_is_from": "the Materials Project"}], "energy_above_that_mixture_meV_per_atom": 51, "lower_form_from_a_second_start": {"space_group": "C2/m", "cell": {"a": 10.505, "b": 6.166, "c": 6.257, "beta": 125.11}, "sites": [["Ba", "4i", 0.2452, 0, 0.7306], ["Ac", "2a", 0, 0, 0], ["Mo", "2d", 0, 0.5, 0.5], ["O", "4i", 0.286, 0, 0.2058], ["O", "8j", 0.0475, 0.2687, 0.3247]]}}, "structure": {"cell": {"a": 6.176, "b": 6.129, "c": 10.652, "beta": 124.67}, "sites": [["Ba", "4e", 0.257, 0.0251, 0.7537], ["Ac", "2a", 0, 0, 0], ["Mo", "2d", 0.5, 0, 0.5], ["O", "4e", 0.2028, 0.0152, 0.2753], ["O", "4e", 0.2883, 0.6857, 0.0354], ["O", "4e", 0.3498, 0.2364, 0.0396]], "relaxed_in": "r²SCAN+U (U = 2.7 eV on Mo)", "before_relaxation": {"source": "a calculated one from the Alexandria database", "space_group": "P2_1/c", "cell": {"a": 6.23, "b": 6.212, "c": 10.758, "beta": 124.65}, "sites": [["Ba", "4e", 0.2575, 0.0259, 0.7532], ["Ac", "2a", 0, 0, 0], ["Mo", "2d", 0.5, 0, 0.5], ["O", "4e", 0.2019, 0.0167, 0.2736], ["O", "4e", 0.2884, 0.6898, 0.0356], ["O", "4e", 0.3454, 0.2377, 0.0398]]}}, "notes_on_the_results": {"notes": ["A second start reached a lower form with another magnetic state, so the kind of order isn't decided.", "Started from a learned potential's guess instead, DFT relaxes the crystal into another form, with space group C2/m and 16.58 Å³ per atom, which is 3 meV per atom lower. That form is antiferromagnetic, with moments of up to 0.53 μB within atomic spheres.", "Neighbours in that form: Ba has 12 O (5 at 2.73 to 2.79 and 7 at 3.15 to 3.55 Å) [distorted BaO₁₂ cuboctahedron]. Ac has 6 O (4 at 2.44 and 2 at 2.50 Å) [AcO₆ octahedron, angles 86 to 94°]. Mo has 6 O (2 at 1.92 and 4 at 2.03 Å) [MoO₆ octahedron]. O1 has 1 Mo at 1.92 Å, 1 Ac at 2.50 Å and 3 Ba (1 at 2.75 and 2 at 3.15 Å). O2 has 1 Mo at 2.03 Å, 1 Ac at 2.44 Å and 4 Ba (2 at 2.73 to 2.79 and 2 at 3.33 to 3.52 Å). The shortest Ba–Mo distance is 3.70 Å and Ba–Ac 3.74 Å.", "The other values and the later notes are of the crystal, and not of that form.", "Another structure of this formula, one built by analogy with a form of Ba₂GdMoO₆, in space group P-1, lies 3 meV per atom below the crystal, which counts as a tie, and has nearly the same volume.", "The magnetic order is undecided, since the lowest states are too close to rank with confidence.", "The gap depends on the order: in r²SCAN+U and on the same k-points, another state, with opposed spins and no net moment, has a gap that is 0.22 eV wider.", "Occupations of the d shells' natural orbitals, out of 1 for each spin, with U = 2.7 eV on Mo: Mo, majority 0.97, 0.41, 0.39, 0.33, 0.32 and minority 0.39, 0.38, 0.28 × 2, 0.22.", "The electrons with a U may settle in several states, and this is the lowest that a search found in this cell.", "The band gap is indirect, from the zone-boundary point k = (0.5, 0, 0) to Γ. Both edges of the gap belong to the majority spin. The least direct gap within one spin lies at a point near k = (0, 0, 0.27). Here k is in the reciprocal axes of the conventional cell."]}, "run_times": {"relaxation_and_ground_state": ["The learned potential PET-MAD, first guess at the structure, which DFT may not use (20 atoms): 10 s on 4 vCPUs (Intel Xeon).", "r²SCAN+U single point, 13 runs (20 atoms): from 26 s (18 k-points, spin-polarised, light settings) to 4.0 min (36 k-points, spin-polarised) on 4 vCPUs (Intel Xeon), summing to 25 min.", "r²SCAN+U single point, 26 runs (spin-polarised): from 16 s (40 atoms, 12 k-points, light settings) to 5.8 min (40 atoms, 72 k-points) on 16 vCPUs, summing to 40 min.", "r²SCAN+U search for the lowest filling of the orbitals, 4 runs (spin-polarised, light settings): from 36 s to 8.9 min (both of those: 20 atoms, 8 k-points) on 4 vCPUs (Intel Xeon), summing to 18 min.", "r²SCAN+U relaxation, 7 runs (spin-polarised): from 2.0 min (20 atoms, 120 k-points, 2 steps) to 12 min (40 atoms, 16 k-points, 19 steps) on 16 vCPUs, summing to 31 min.", "r²SCAN+U single point with band energies, 3 runs (20 atoms, spin-polarised): from 39 s (36 k-points, bands at 20 k-points) to 2.5 min (144 k-points, bands at 141 k-points) on 16 vCPUs (Intel Xeon), summing to 4.7 min.", "r²SCAN+U+SOC single point with band energies (20 atoms, 36 k-points, bands at 20 k-points): 4.1 min on 16 vCPUs (Intel Xeon).", "Together these used 24 vCPU-hours."]}}